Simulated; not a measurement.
{"formula": "LaPtGa2", "space_group": "Cmcm", "property": "Bader charges", "method": {"name": "r²SCAN, with Bader's analysis of the density", "program": "our DFT code", "known_error": "In our tests on over 100 crystals, our DFT code's and VASP's mean charges of an element differed by 0.01 e in the median, and by about 0.3 e at most, in perchlorates, where our DFT code's match a calculation with all the electrons."}, "notes": ["Sites are numbered by element in the order of the structure's list, and are given only where an element's atoms differ by 0.05 e or more.", "A Bader charge is not an oxidation state: in a salt it's usually smaller, and in an alloy it also counts how the atoms share the space.", "Our own script averages the atoms' charges, and gives any maximum of the density on a bond between two like atoms of a non-metal or metalloid to those atoms.", "Electrons between the atoms, as in an electride, count as an atom's unless the density has a maximum there.", "The values leave out spin–orbit coupling."], "structure": {"cell": {"a": 4.457, "b": 16.279, "c": 9.236}, "sites": [["La", "4a", 0, 0, 0], ["La", "4c", 0, 0.2008, 0.25], ["Pt", "8f", 0, 0.3541, 0.5072], ["Ga", "4c", 0, 0.4074, 0.25], ["Ga", "4c", 0, 0.565, 0.25], ["Ga", "8f", 0, 0.1948, 0.6031]], "relaxed_in": "r²SCAN", "starting_structure": "a calculated one from the Alexandria database"}, "values": {"mean_charges_e": {"La": 1.55, "Pt": -1.48, "Ga": -0.03}, "charges_of_unlike_sites_e": {"La1": 1.6, "La2": 1.49, "Ga1": 0.08, "Ga2": -0.4, "Ga3": 0.1}, "mean_basin_volumes_Å3": {"La": 21.8, "Pt": 25.2, "Ga": 18.4}}, "ground_state": {"method": "r²SCAN", "program": "our DFT code", "energy_above_hull_meV_per_atom": 45, "magnetic_order": "none"}, "notes_on_the_results": {"notes": ["The remaining notes are on the crystal's structure and ground state.", "The crystal lies 45 meV per atom above another structure of this formula, one built by analogy with a form of LaAuGa₂, in space group Cmcm too but with its atoms arranged differently."]}, "run_times": {"this_property": ["Our DFT code, r²SCAN single point with Bader charges (16 atoms, 270 k-points): 21 s on 16 vCPUs (AMD EPYC)."]}}